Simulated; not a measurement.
{"formula": "Y12MgCo6", "space_group": "Im-3", "property": "Bader charges", "method": {"name": "r²SCAN, with Bader's analysis of the density", "program": "our DFT code", "known_error": "In our tests on over 100 crystals, our DFT code's and VASP's mean charges of an element differed by 0.01 e in the median, and by about 0.3 e at most, in perchlorates, where our DFT code's match a calculation with all the electrons."}, "notes": ["A Bader charge is not an oxidation state: in a salt it's usually smaller, and in an alloy it also counts how the atoms share the space.", "Our own script averages the atoms' charges, and gives any maximum of the density on a bond between two like atoms of a non-metal or metalloid to those atoms.", "Electrons between the atoms, as in an electride, count as an atom's unless the density has a maximum there.", "The remaining notes are on the crystal's structure and ground state.", "r²SCAN puts the magnetic metals Cr, Fe and Co too low in energy beside many of their compounds, so one that has been made can seem unstable, most of all where that element is among its competing phases.", "r²SCAN can give a metal moments that are too large, or that the real one lacks, and can choose the wrong order."], "structure": {"cell": {"a": 9.804}, "sites": [["Y", "24g", 0, 0.1916, 0.3053], ["Mg", "2a", 0, 0, 0], ["Co", "12e", 0.1108, 0, 0.5]], "relaxed_in": "r²SCAN", "starting_structure": "a calculated one from the Alexandria database"}, "values": {"mean_charges_e": {"Y": 1.16, "Mg": -1.53, "Co": -1.86}, "mean_basin_volumes_Å3": {"Y": 21.3, "Mg": 40.6, "Co": 26.7}, "electrons_outside_the_atoms_per_formula_unit": 1.28}, "ground_state": {"method": "r²SCAN", "program": "our DFT code", "energy_above_hull_meV_per_atom": 26, "magnetic_order": "ferrimagnetic"}, "notes_on_the_results": {"notes": ["The density has maxima away from the nuclei, whose 1.28 electrons per formula unit belong to no atom.", "The basins leave out 3% of the cell, where the density is under 0.001 electrons per bohr³ or belongs to no atom."]}, "run_times": {"this_property": ["Our DFT code, r²SCAN single point with Bader charges (19 atoms, 6×6×6 k-mesh, spin-polarised): 63 s on 16 vCPUs (Intel Xeon)."]}}